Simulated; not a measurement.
{"film": "amorphous In–Ga oxide (In:Ga = 1:2)", "defect": "one added H", "method": "Plane-wave PAW DFT in VASP 6.6.1, with the potentials In_d, Ga_d_GW, Zn, O and H, at 450 eV, in a periodic amorphous cell of about 72 metal atoms, made self-consistent at the one k-point (¼, ¼, ¼). Each run begins with a rough one in PBEsol, which in a charged cell gives a BRMIX warning, as it starts from neutral atoms. Every run is a single point at a structure that r²SCAN relaxed in our DFT code, in a cell that a learned potential had quenched. A defect's structure is a minimum from a search about one site. It needn't be the lowest there, nor its charge the stable one. The cell has one defect for about 100 O, and a uniform background cancels any charge. Its O are matched to the perfect film's by the least movement, which also names any vacant site, and a distance from the defect is from the nearest of that site and its H. r²SCAN and LAK are meta-GGAs, and HSE06 is a screened hybrid. A shift is a core electron's binding energy, as XPS sees it, less its element's mean in the perfect cell. An initial-state shift has no hole, and is that of the depth of r²SCAN's 1s level, for the metals too. A shift with the hole comes from the cost in total energy of taking an electron from one atom's O 1s, In 3d, Ga 2p or Zn 2p shell and out of the cell, while the valence electrons relax, without spin, and the atoms and the other core electrons are held. That cost less the 1s level's depth is set against its mean over eight O, or two atoms of that metal, drawn at random from the perfect cell, and the difference is added to the initial-state shift. A defect's cell is aligned with the perfect one on the levels of the half of the atoms that lie furthest from the defect. The atoms described are any hydroxyl's O, the nearest metal to any H on metal and, where electrons are trapped, the nearby metal or pair of metals whose spheres gain most s electrons in r²SCAN. Beside an H, those must also match the metals that hold the electrons in our DFT code. If that leaves no O or no metal, the most changed one is added, which is that within 4 Å whose 1s level the defect moves most, up or down. In, Ga and Zn count as bonded to O within 2.65, 2.35 and 2.5 Å, and to H within 2.45, 2.2 and 2.25, and H to O within 1.3.", "film's_making": "The film is modelled by 8 cubic, periodic and stoichiometric cells of 180 atoms, with no surface and no hydrogen of their own. A learned potential cooled each from a melt, at 10 K/ps from 1,900 to 700 K, at no pressure. r²SCAN relaxed the cells to zero pressure, though a cube keeps a shear stress of about 1 GPa, and aged them: it put a vacancy (neutral, and +2) or a proton at each O, or a hydride beside each metal atom, relaxed, undid that and relaxed again, and kept any form that was over 0.04 eV lower with no O–O or metal–metal bond. A wider search can still find lower ones. A sputtered or ALD film isn't made so, and its structure may differ.", "known_errors": "An initial-state shift can have the wrong sign beside a defect: in our first 450 or so defects, r²SCAN's hole added 0.4 to 1.0 eV at a hydroxyl, and took 0.3 to 1.0 eV from a metal with trapped electrons, 0.2 ± 0.1 from a hydride's metal and 0.1 ± 0.2 from an O beside a vacancy. Beside a charged defect that was alone, with no free carriers, the shifts would be roughly 0.2 eV higher for each positive charge and lower for each negative one, which can be 100% of them, and that isn't added. The few drawn atoms leave the zero of the shifts with a hole unsure by about 0.04 eV, or 8% of a shift of 0.5 eV. In five defects' cells, a cutoff of 600 eV or four k-points moved r²SCAN's shifts by at most 0.01 eV, or 2% of their mean size. Between gases, such shifts were within about 5% of those of PySCF with all electrons, though each metal had only two or three gases. No larger cell was tried, and no second code has repeated a film.", "lab_check": "Against hydroxyls' measured O 1s shifts in eight crystalline hydroxides and oxyhydroxides, r²SCAN's were 14% (0.16 eV) off on average, mostly too small, which passes our bar of 25%. LAK's and HSE06's were 12% off. In amorphous InGaZnO₄, ZnGa₂O₄ and ZnAl₂O₄, seven separations of O 1s from a metal's line, less the same in that metal's own oxide, were 92% (0.23 eV) off in r²SCAN, which misses that bar, though the sources themselves scatter by 0.1 to 0.3 eV. The shifts of metal–metal bonds in GaSe and InSe had the right sign and were 33% too small, but are too few for a test. No shift at a vacancy or a hydride was checked.", "series": "XPS shifts: added H atoms in amorphous In–Ga oxide (In:Ga = 1:2)", "cell": {"name": "cell 3, site 164", "atoms_with_no_defect": "In24 Ga48 O108", "side_Å": 12.97, "film's_density_g/cm³": 5.82}, "charge": "−1", "hydrogen_is": "a hydroxyl", "atoms_within_4_Å_of_the_defect_or_described_below,_by_their_numbers_in_this_cell,_xyz_in_Å": "H 180: 0.00 0.00 0.00; O 162: -0.64 0.39 0.65; O 107: 1.27 -0.39 -1.07; Ga 60: 0.72 0.98 2.01; O 179: -1.20 -1.10 -1.79; O 125: 1.43 -0.85 1.79; Ga 68: 1.85 -1.69 0.07; In 23: -2.09 1.06 -0.95; O 164: 2.00 2.02 0.52; Ga 64: -1.08 -2.61 -0.77; O 89: 0.48 -2.94 0.22; In 17: -2.01 -0.88 2.07; In 8: 0.61 -0.19 -3.01; In 1: 3.01 0.85 -1.08; O 177: -2.22 -2.49 0.68; O 81: -0.52 0.22 3.37; O 168: -3.47 0.10 0.70; O 145: -0.04 2.73 2.34; O 86: -2.58 2.55 0.60; O 93: 3.57 -0.95 0.34; O 104: 2.05 1.52 -2.83; O 172: -0.25 3.89 -0.32; Ga 38: -1.23 3.59 1.19", "about_this_form": ["Its H is bonded as at charge +1, and metals nearby trap the two further electrons. Except in Ga-rich films with no In, such forms nearly always lie over their site's form at +1 in HSE06, even with the Fermi level at the conduction edge.", "The film doesn't go back once this defect is undone, so its changes include a lasting rearrangement."], "atoms": [{"line": "O 1s of atom 162", "is": "a hydroxyl's O", "neighbours_(and_how_many_O_each_metal_has)": "Ga at 2.02 Å (6 O), In at 2.26 Å (5 O), In at 2.35 Å (7 O); H at 0.994 Å", "from_the_defect_Å": 0.99, "in_the_perfect_film": "Ga at 1.91 Å (5 O), In at 2.07 Å (5 O), In at 2.15 Å (7 O)", "moved_from_there_Å": 0.36, "initial-state_shift_in_r²SCAN_eV": 0.55, "of_which_the_change_from_the_perfect_film_eV": 1.35, "shift_with_the_hole_eV": {"r²SCAN": 0.9, "LAK": 1.02, "HSE06": 0.88}}, {"line": "In 3d of atom 23", "is": "a metal with a share of the trapped electrons", "neighbours": "O at 2.20, 2.26, 2.35, 2.48 and 2.64 Å; nearest metal In at 3.08 Å", "from_the_defect_Å": 2.53, "in_the_perfect_film": "O at 2.07, 2.09, 2.17, 2.17 and 2.33 Å; nearest metal Ga at 3.25 Å", "moved_from_there_Å": 0.47, "s_electrons_gained_in_r²SCAN": 0.24, "initial-state_shift_in_r²SCAN_eV": 0.34, "of_which_the_change_from_the_perfect_film_eV": 0.33, "shift_with_the_hole_eV": {"r²SCAN": -0.4, "LAK": -0.36, "HSE06": -0.46}}], "other_atoms_within_4_Å": {"columns": "the atom (and its neighbours), its distance from the defect in Å, its initial-state shift in r²SCAN, and the change in that from the perfect film, in eV", "rows": ["O 107 (In2Ga) 1.71 -0.27 0.41", "Ga 60 (6 O, was 5 O) 2.35 -0.01 0.30", "O 179 (In3Ga, was In2Ga) 2.42 0.07 0.36", "O 125 (InGa2) 2.44 -0.61 -0.12", "Ga 68 (5 O, was 4 O) 2.51 -0.07 0.19", "O 164 (InGa3, was InGa2) 2.89 -0.18 0.42", "Ga 64 (4 O) 2.92 0.26 0.25", "O 89 (InGa2) 2.99 0.34 -0.10", "In 17 (7 O) 3.02 0.53 0.55", "In 8 (6 O, was 5 O) 3.08 0.43 0.70", "In 1 (6 O) 3.31 -0.37 0.28", "O 177 (InGa2) 3.40 0.18 0.29", "O 81 (In2Ga2) 3.42 -0.05 0.26", "O 168 (In2Ga2) 3.54 0.13 0.17", "O 145 (InGa2) 3.60 0.22 -0.10", "O 86 (InGa2) 3.68 -0.24 -0.22", "O 93 (In3Ga) 3.71 -0.06 0.16", "O 104 (In2Ga) 3.81 -0.48 0.00", "O 172 (Ga3) 3.91 0.07 -0.27", "Ga 38 (4 O) 3.97 -0.04 -0.22"]}, "initial-state_shifts_in_r²SCAN_of_the_cell's_107_O_other_than_a_hydroxyl's": {"mean_change_from_the_perfect_film_of_the_13_within_4_Å_eV": 0.1, "greatest_eV": {"here": 0.91, "at_the_same_sites_in_the_perfect_film": 1.06}, "number_over_+0.8_eV": {"here": 1, "at_the_same_sites_in_the_perfect_film": 1}}, "rough_addition_to_the_shifts_beside_the_defect_if_it_were_alone,_with_no_background_or_free_carriers,_as_a_point_charge_in_the_film's_calculated_static_permittivity_eV": -0.2, "mean_seconds_for_one_hole_on_16_vCPUs,_with_the_last_two_starting_from_r²SCAN's_orbitals": {"the start in PBEsol": 265, "r²SCAN": 423, "LAK": 546, "HSE06": 2978}, "run_times": ["r²SCAN ground state, with core levels and field gradients, in VASP, 2 runs (180 to 181 atoms): 610 to 1,068 s each on 16 vCPUs (Intel Xeon).", "single points with a core hole in r²SCAN, then LAK, then HSE06, in VASP, 2 runs (181 atoms): 4,047 to 4,381 s each on 16 vCPUs (AMD EPYC).", "LAK ground state, with core levels and field gradients, in VASP (181 atoms): 881 s on 16 vCPUs (AMD EPYC).", "HSE06 ground state, with core levels and field gradients, in VASP (181 atoms): 3,178 s on 16 vCPUs (Intel Xeon)."]}